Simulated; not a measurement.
{"formula": "Ba2Cu3VS6", "space_group": "C2/c", "property": "effective masses", "method": {"name": "r²SCAN without spin–orbit coupling or phonons, as the bare bands' conductivity masses, averaged over each edge's carriers at 300 K", "program": "The DFT code and BoltzTraP2 26.3.1"}, "notes": ["A carrier's mass is the harmonic mean over directions.", "The distance to the next band is the least at one k-point, among the states within 0.1 eV of the edge.", "Coordinates of k are in the reciprocal axes of the conventional cell.", "The remaining notes are on the crystal's structure and ground state.", "r²SCAN puts Cu's and Ag's filled d levels too high, so such a compound's gap is typically 0.6 to 1.1 eV too narrow, and can close."], "caution": "Some of these results are doubtful; see the notes after them.", "values": {"electron_mass_mₑ": 4.5, "electron_masses_by_direction_mₑ": {"at 3° from the normal to the bc plane": 3.7, "along b": 4.2, "at 3° from c": 6.3}, "electron_density_of_states_mass_mₑ": 5.4, "effective_density_of_conduction_states_at_300_K_per_cm3": 3.1e+20, "conduction_bottom_at": "near k = (0, 0.61, 0)", "distance_to_the_next_conduction_band_eV": 0.05, "hole_mass_mₑ": 1.9, "hole_masses_by_direction_mₑ": {"along c": 1.2, "along b": 1.5, "normal to the bc plane": 19}, "hole_density_of_states_mass_mₑ": 3.3, "effective_density_of_valence_states_at_300_K_per_cm3": 1.5e+20, "valence_top_at": "near k = (0.53, 0, −0.05)", "distance_to_the_next_valence_band_eV": 0.04}, "structure": {"cell": {"a": 15.148, "b": 8.961, "c": 10.634, "beta": 133.05}, "sites": [["Ba", "8f", 0.1819, 0.0334, 0.0571], ["Cu", "4e", 0, 0.6651, 0.25], ["Cu", "8f", 0.0103, 0.3348, 0.508], ["V", "4e", 0, 0.3609, 0.25], ["S", "8f", 0.1139, 0.5005, 0.9812], ["S", "8f", 0.1214, 0.1871, 0.7399], ["S", "8f", 0.1209, 0.2268, 0.2554]], "relaxed_in": "r²SCAN", "starting_structure": "a calculated one from the Materials Project"}, "ground_state": {"method": "r²SCAN", "program": "dft", "energy_above_hull_meV_per_atom": 23, "magnetic_order": "none"}, "notes_on_the_results": {"notes": ["The gap of these bands, 0.80 eV, is well under HSE06's with spin–orbit coupling, 1.55, so their edges may be other states than the real ones, or have other shapes."], "on_the_method": {"known_error": "We have no test on bands as narrow as its electrons', whose masses depend strongly on the functional, and whose real carriers often hop as small polarons."}}, "run_times": {"this_property": ["r²SCAN single point with band energies, 6 runs (24 atoms, 45 k-points): from 11 s (bands at 2 k-points) to 80 s (bands at 320 k-points) on 16 vCPUs (AMD EPYC), summing to 4.8 min.", "BoltzTraP2, band interpolation and Boltzmann transport (24 atoms, 9 bands, 474 irreducible k-points): 4 s on 4 vCPUs (AMD EPYC).", "Together these used 77 vCPU-minutes."]}}